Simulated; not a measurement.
{"formula": "WSe2", "space_group": "P6_3/mmc", "property": "a dopant's or impurity's charge states, levels and formation energy", "of": {"defect": "Ni on W's site"}, "series": ["Guests on W's site in WSe2 (P6_3/mmc)", "Ni on W's site in different crystals"], "results": {"r²SCAN+rVV10": {"method": {"name": "r²SCAN+rVV10 supercell at one k-point, searched from several starting structures in PBEsol, corrected for its size, and set against HSE06's band edges, with the energies of the states that are stable or nearly so from a larger supercell of 114 atoms at four k-points", "program": "VASP 6.6.1 for the supercells and the alignment of the band edges, and our DFT code for the host's permittivities, gap in HSE06 and competing phases, with our own scripts for the search, the relaxations and the size correction", "known_error": "As it's run here, against 45 measured levels of 3d metals on a site (19 in Si or Ge), this method was 0.21 eV off on average, or 17% of the gap (101% at worst), and mostly too high, where guessing mid-gap is 24% off. Any that it didn't find in the gap (8) count as at its edge. That missed our pass mark, since it often mistook the change from one guest to another. As it's run here, 30 levels of 3d metals were 0.19 eV from measured ones on average, or 22% of their mean depth, and mostly too high. Any that it didn't find in the gap (1) count as at its edge. The tests of the method as it's run here weren't blind: the calculation, and our rules for which values count, were refined after results on those cases had been seen, though nothing was fitted to them. With earlier builds and no larger supercell, a blind test passed our mark on 28 levels of Ti to Cu, nearly all in tetrahedral semiconductors, whose depths were 0.18 eV from measured ones on average (21% of the mean depth), though both in gaps of over 3.5 eV were 0.8 eV too high. Formation energies were checked only for 8 interstitial 3d metals in Si, and were 0.43 eV (16%) from measured ones on average, and mostly too low.", "formation_energies": "They are VASP's, all raised by 0.03 eV, which is our DFT code's difference from it on single points at a charge of −1, each with its own elements. That is because VASP's PAW files here are lighter."}, "values": {"host_band_gap_in_HSE06_eV": 1.5, "stable_charges": [1, 0, -1, -2], "further_charges_may_be_stable": true, "transition_levels": [{"charges": "+1/0", "above_valence_band_eV": 0.23, "below_conduction_band_eV": 1.27}, {"charges": "0/-1", "above_valence_band_eV": 0.68, "below_conduction_band_eV": 0.83}, {"charges": "-1/-2", "above_valence_band_eV": 1.16, "below_conduction_band_eV": 0.34}], "formation_energy_with_fermi_level_at_valence_band_top_eV": {"+2": 3.13, "+1": 2.47, "0": 2.7, "-1": 3.38, "-2": 4.54, "-3": 6.15, "-4": 8.29}, "formation_energy_with_fermi_level_in_mid_gap_eV": 2.63, "growth_for_these_energies": {"favours_the_defect": "most", "chemical_potentials_from_elements_at_0_K_eV": {"Ni": -0.5, "W": -1.26}, "in_equilibrium_with": ["solid NiSe₂ from the Materials Project"]}, "unpaired_electrons": {"+1": 1, "0": null, "-1": 1, "-2": null}, "capture_of_a_carrier": {"check_of_the_relaxation_energy": {"method": "r²SCAN+rVV10 in VASP, on its own structures, corrected for each cell's size", "in_the_first_supercell_at_one_k_point_eV": 0.05, "in_114_atoms_with_four_k_points_eV": 0.03}, "charge_before": 0, "captures": "electron", "zero_phonon_line_eV": 0.83, "relaxation_energy_eV": 0.05, "mean_phonon_energy_meV": null, "huang_rhys_factor": null, "classical_barrier_to_nonradiative_capture_eV": null, "emission_peak_if_radiative_eV": 0.78, "emission_width_at_300_K_eV": 0.12}}, "bader_charges": {"method": "Bader's partition of r²SCAN+rVV10's density in our DFT code, on VASP's structures and spins, in units of e. They are usually much smaller than formal charges.", "by_the_cell's_charge": {"+1": {"guest": 0.39, "atom_that_it_replaces": 1.17, "nearest_neighbours": [{"element": "Se", "count": 5, "mean_charge": -0.45, "in_the_perfect_crystal": -0.59}]}, "0": {"guest": 0.38, "atom_that_it_replaces": 1.17, "nearest_neighbours": [{"element": "Se", "count": 5, "mean_charge": -0.48, "in_the_perfect_crystal": -0.59}]}, "−1": {"guest": 0.37, "atom_that_it_replaces": 1.17, "nearest_neighbours": [{"element": "Se", "count": 5, "mean_charge": -0.52, "in_the_perfect_crystal": -0.59}]}, "−2": {"guest": 0.36, "atom_that_it_replaces": 1.17, "nearest_neighbours": [{"element": "Se", "count": 5, "mean_charge": -0.54, "in_the_perfect_crystal": -0.59}]}}}, "second_code": {"method": "Our DFT code repeated the stable states in r²SCAN+rVV10 as single points on VASP's structures and spins, with its own PAW files and its own energies of the elements. It then searched each for a lower electronic state, with the spin free and the atoms held. The structures, the band edges, any change in a larger supercell and any hydrogen-like estimate are taken from the first calculation, so those aren't checked.", "levels_above_valence_band": {"(+1/0)": {"VASP_eV": 0.23, "dft_eV": 0.24, "difference_as_percent_of_the_gap": 0.5}, "(0/−1)": {"VASP_eV": 0.68, "dft_eV": 0.68, "difference_as_percent_of_the_gap": 0.1}, "(−1/−2)": {"VASP_eV": 1.16, "dft_eV": 1.16, "difference_as_percent_of_the_gap": 0.1}}, "formation_energy_from_the_elements_in_mid_gap": {"VASP_eV": 3.36, "dft_eV": 3.4, "difference_as_percent": 1.0}, "search_by_charge": {"+1": "It found no state more than 0.05 eV lower.", "0": "It found no state more than 0.05 eV lower.", "−1": "It found no state more than 0.05 eV lower.", "−2": "It found no state more than 0.05 eV lower."}}, "g0w0": {"method": "Our DFT code ran G₀W₀ from r²SCAN, without spin–orbit coupling, on the host's own cell, with a k-mesh of 5×5×2, and on the defect's closed shells, with the supercell's 54 sites and one k-point. A closed shell's quasiparticle gives the level with the atoms held, and our own code corrects that for the cell's size, taking its charge as a point. It also adds the change that treating the layers as dielectric slabs makes to r²SCAN+rVV10's level in that cell. VASP's energy of the relaxation that follows is added where an electron leaves, and subtracted where one arrives. A level that takes several electrons at once is the mean of its steps. These levels weren't converged in the cell's size or checked against measurements, and a d or f level can depend strongly on the functional from which G₀W₀ starts.", "host's_gap_eV": 1.48, "levels": {"(+1/0)": {"r²SCAN+rVV10's_level_as_percent_of_HSE06's_gap": 15, "G₀W₀'s_level_above_its_valence_band_eV": 0.22, "as_percent_of_its_gap": 15, "steps": [{"from_charge": 0, "to_charge": 1, "G₀W₀'s_level_with_the_atoms_held_eV": 0.14, "r²SCAN+rVV10's_relaxation_energy_eV": 0.08}]}, "(0/−1)": {"r²SCAN+rVV10's_level_as_percent_of_HSE06's_gap": 45, "G₀W₀'s_level_above_its_valence_band_eV": 0.61, "as_percent_of_its_gap": 41, "steps": [{"from_charge": 0, "to_charge": -1, "G₀W₀'s_level_with_the_atoms_held_eV": 0.71, "r²SCAN+rVV10's_relaxation_energy_eV": 0.05, "change_in_a_larger_supercell_eV": -0.05}]}, "(−1/−2)": {"r²SCAN+rVV10's_level_as_percent_of_HSE06's_gap": 77, "G₀W₀'s_level_above_its_valence_band_eV": 1.24, "as_percent_of_its_gap": 84, "steps": [{"from_charge": -2, "to_charge": -1, "G₀W₀'s_level_with_the_atoms_held_eV": 1.18, "r²SCAN+rVV10's_relaxation_energy_eV": 0.07, "change_in_a_larger_supercell_eV": -0.01}]}}}}, "HSE06": {"method": {"name": "HSE06 supercell at one k-point, with the atoms relaxed from where r²SCAN+rVV10 left them after a search in PBEsol, and also from where the other hybrid did, and corrected for its size, with r²SCAN+rVV10's changes of energy in a larger supercell of 114 atoms at four k-points", "program": "Our DFT code, after the semilocal runs in VASP 6.6.1, with our own scripts for the search, the relaxations and the size correction", "known_error": "As it's run here, against 45 measured levels of 3d metals on a site (19 in Si or Ge), this method was 0.18 eV off on average, or 16% of the gap (101% at worst), where guessing mid-gap is 24% off. Any that it didn't find in the gap (7) count as at its edge. That missed our pass mark, since it often mistook the change from one guest to another. As it's run here, 30 levels of 3d metals were 0.18 eV from measured ones on average, or 21% of their mean depth. Any that it didn't find in the gap (5) count as at its edge. The tests of the method as it's run here weren't blind: the calculation, and our rules for which values count, were refined after results on those cases had been seen, though nothing was fitted to them."}, "values": {"host_band_gap_eV": 1.51, "stable_charges": [1, 0, -1, -2], "transition_levels": [{"charges": "+1/0", "above_valence_band_eV": 0.15, "below_conduction_band_eV": 1.36}, {"charges": "0/-1", "above_valence_band_eV": 0.62, "below_conduction_band_eV": 0.89}, {"charges": "-1/-2", "above_valence_band_eV": 1.1, "below_conduction_band_eV": 0.42}], "capture_of_a_carrier": {"check_of_the_relaxation_energy": {"method": "r²SCAN+rVV10 in VASP, on its own structures, corrected for each cell's size", "in_the_first_supercell_at_one_k_point_eV": 0.05, "in_114_atoms_with_four_k_points_eV": 0.03}, "charge_before": 0, "captures": "electron", "zero_phonon_line_eV": 0.89, "relaxation_energy_eV": 0.06, "mean_phonon_energy_meV": null, "huang_rhys_factor": null, "classical_barrier_to_nonradiative_capture_eV": null, "emission_peak_if_radiative_eV": 0.83, "emission_width_at_300_K_eV": 0.13}}}, "DD-RSH-CAM": {"method": {"name": "DD-RSH-CAM supercell at one k-point, with the atoms relaxed from where r²SCAN+rVV10 left them after a search in PBEsol, and also from where the other hybrid did, and corrected for its size, with r²SCAN+rVV10's changes of energy in a larger supercell of 114 atoms at four k-points", "program": "Our DFT code, after the semilocal runs in VASP 6.6.1, with our own scripts for the search, the relaxations and the size correction", "known_error": "As it's run here, against 42 measured levels of 3d metals on a site (19 in Si or Ge), this method was 0.23 eV off on average, or 19% of the gap (89% at worst), where guessing mid-gap is 24% off. Any that it didn't find in the gap (7) count as at its edge. That missed our pass mark, since it often mistook the change from one guest to another. It gave no value for 3 more. As it's run here, 27 levels of 3d metals were 0.44 eV from measured ones on average, or 51% of their mean depth. We count that as a miss. Any that it didn't find in the gap (7) count as at its edge. It gave no value for 3 more, which may be the harder ones. The tests of the method as it's run here weren't blind: the calculation, and our rules for which values count, were refined after results on those cases had been seen, though nothing was fitted to them."}, "values": {"host_band_gap_eV": 1.51, "stable_charges": [1, 0, -1, -2, -3], "transition_levels": [{"charges": "+1/0", "above_valence_band_eV": 0.08, "below_conduction_band_eV": 1.43}, {"charges": "0/-1", "above_valence_band_eV": 0.5, "below_conduction_band_eV": 1.01}, {"charges": "-1/-2", "above_valence_band_eV": 1.04, "below_conduction_band_eV": 0.47}, {"charges": "-2/-3", "above_valence_band_eV": 1.36, "below_conduction_band_eV": 0.15}]}}}, "formation_energy_from_the_elements_in_mid_gap": {"about": "The guest comes from its element at 0 K, and any atom that it replaces returns to its own, so no compound limits their chemical potentials. The Fermi level is in the middle of HSE06's gap, and each method has its own lowest charge there. The elements have r²SCAN's structures and magnetic orders in each method, but for weak moments and moves worth under 0.05 eV, and any change that r²SCAN found in a larger supercell is added in each. Unless it's noted otherwise, the r²SCAN and rev-vdW-DF2 values are VASP's, shifted by our DFT code's difference from it on single points in r²SCAN. The HSE06 value comes from the same code and supercells as its levels, with no dispersion forces. The rev-vdW-DF2 value comes from single points in VASP on r²SCAN's structures and spins, at each charge within 0.5 eV of the lowest in r²SCAN. HSE06's and rev-vdW-DF2's formation energies haven't been checked against measurements. HSE06's value rests on elemental Ni and W, and a hybrid is poorly suited to a magnetic metal.", "r²SCAN+rVV10": {"program": "VASP, shifted towards our DFT code", "charge": -1, "energy_eV": 3.4}, "HSE06": {"program": "our DFT code", "charge": -1, "energy_eV": 3.48, "by_charge_with_fermi_level_at_valence_band_top_eV": {"+1": 3.46, "0": 3.62, "−1": 4.24, "−2": 5.33}}, "rev-vdW-DF2": {"program": "VASP, shifted towards our DFT code", "charge": -1, "energy_eV": 3.3}, "agreement": {"on_the_sign": "they agree", "spread_eV": 0.18, "spread_as_percent_of_the_mean_size": 5}}, "explaining_quantities": {"about": "These are for the first supercell, and the charges that came out stable, except those whose energy is only an estimate. Each functional relaxes from the last one's structure, and stops once it's predicted to gain under 8 meV more (16 in r²SCAN, after its first step), so distances may be a few hundredths of an Å off its own minimum, or still the last one's. One k-point can split bonds that should be equal, by as much as 6% for a soft centre in a narrow gap, and so a splitting of that size doesn't show a real distortion. A guest's move off its site may be false too. Orbitals are Kohn–Sham ones at the supercell's one k-point, which misses the band edges, and count from that functional's own valence-band top with no correction for the cell's charge, so they aren't transition levels. The nearest atoms needn't all be bonded.", "host_band_edges_on_r²SCAN+rVV10's_structure_with_the_mean_potentials_aligned": {"r²SCAN+rVV10": {"valence_band_top_eV": 0.0, "conduction_band_bottom_eV": 1.12}, "HSE06": {"valence_band_top_eV": -0.2, "conduction_band_bottom_eV": 1.3}}, "host_static_permittivity_in_r²SCAN_principal_values": [6.3, 14.6, 14.6], "r²SCAN+rVV10": {"moments_and_shares": "within VASP's atomic spheres", "nearest_atoms_of_the_replaced_atom_Å": {"Se": [2.52, 2.52, 2.53, 2.53, 2.53, 2.53]}, "by_charge": {"+1": {"nearest_atoms_Å": {"Se": [2.32, 2.33, 2.36, 2.37, 2.51], "W": [2.91]}, "guest_off_its_site_Å": 0.57, "largest_move_of_a_host_atom_Å": 0.32, "the_cell's_moment_μB": 1, "moment_on_the_guest_μB": 0.07, "highest_filled_orbital": {"eV": -0.26, "percent_on_the_guest": 3}, "lowest_empty_orbital": {"eV": 0.02, "percent_on_the_guest": 8}}, "0": {"is_settled": false, "no_atom_moved_in_this_functional": true, "nearest_atoms_Å": {"Se": [2.3, 2.34, 2.34, 2.36, 2.52], "W": [2.88]}, "guest_off_its_site_Å": 0.62, "largest_move_of_a_host_atom_Å": 0.38, "the_cell's_moment_μB": 0, "highest_filled_orbital": {"eV": 0.0, "percent_on_the_guest": 5}, "lowest_empty_orbital": {"eV": 0.4, "percent_on_the_guest": 6}}, "-1": {"no_atom_moved_in_this_functional": true, "nearest_atoms_Å": {"Se": [2.3, 2.32, 2.33, 2.34, 2.51], "W": [2.86, 2.87]}, "guest_off_its_site_Å": 0.65, "largest_move_of_a_host_atom_Å": 0.41, "the_cell's_moment_μB": 1, "moment_on_the_guest_μB": 0.06, "highest_filled_orbital": {"eV": 0.5, "percent_on_the_guest": 7}, "lowest_empty_orbital": {"eV": 0.79, "percent_on_the_guest": 7}}, "-2": {"is_settled": false, "no_atom_moved_in_this_functional": true, "nearest_atoms_Å": {"Se": [2.3, 2.32, 2.32, 2.33, 2.51], "W": [2.82, 2.84]}, "guest_off_its_site_Å": 0.71, "largest_move_of_a_host_atom_Å": 0.47, "the_cell's_moment_μB": 0, "highest_filled_orbital": {"eV": 0.89, "percent_on_the_guest": 7}, "lowest_empty_orbital": {"eV": 1.29, "percent_on_the_guest": 18}}}}, "HSE06": {"moments_and_shares": "Hirshfeld's and Voronoi's, in our DFT code", "nearest_atoms_of_the_replaced_atom_Å": {"Se": [2.52, 2.52, 2.52, 2.52, 2.52, 2.52]}, "by_charge": {"+1": {"nearest_atoms_Å": {"Se": [2.31, 2.32, 2.35, 2.37, 2.52], "W": [2.9]}, "guest_off_its_site_Å": 0.57, "largest_move_of_a_host_atom_Å": 0.31, "the_cell's_moment_μB": 1, "moment_on_the_guest_μB": 0.1, "highest_filled_orbital": {"eV": -0.32, "percent_on_the_guest": 1}, "lowest_empty_orbital": {"eV": 0.3, "percent_on_the_guest": 6}}, "0": {"nearest_atoms_Å": {"Se": [2.3, 2.33, 2.33, 2.35, 2.53], "W": [2.89]}, "guest_off_its_site_Å": 0.61, "largest_move_of_a_host_atom_Å": 0.36, "the_cell's_moment_μB": 0, "highest_filled_orbital": {"eV": -0.11, "percent_on_the_guest": 3}, "lowest_empty_orbital": {"eV": 0.82, "percent_on_the_guest": 5}}, "-1": {"nearest_atoms_Å": {"Se": [2.3, 2.32, 2.32, 2.33, 2.55], "W": [2.88]}, "guest_off_its_site_Å": 0.62, "largest_move_of_a_host_atom_Å": 0.36, "the_cell's_moment_μB": 1, "moment_on_the_guest_μB": 0.11, "highest_filled_orbital": {"eV": 0.46, "percent_on_the_guest": 5}, "lowest_empty_orbital": {"eV": 1.25, "percent_on_the_guest": 6}}, "-2": {"nearest_atoms_Å": {"Se": [2.3, 2.31, 2.32, 2.32, 2.52], "W": [2.84, 2.85]}, "guest_off_its_site_Å": 0.68, "largest_move_of_a_host_atom_Å": 0.44, "the_cell's_moment_μB": 0, "highest_filled_orbital": {"eV": 0.9, "percent_on_the_guest": 5}, "lowest_empty_orbital": {"eV": 1.72, "percent_on_the_guest": 12}}}}, "DD-RSH-CAM": {"moments_and_shares": "Hirshfeld's and Voronoi's, in our DFT code", "nearest_atoms_of_the_replaced_atom_Å": {"Se": [2.52, 2.52, 2.52, 2.52, 2.52, 2.52]}, "by_charge": {"+1": {"nearest_atoms_Å": {"Se": [2.45, 2.46, 2.46, 2.61, 2.64, 2.79]}, "guest_off_its_site_Å": 0.24, "largest_move_of_a_host_atom_Å": 0.16, "the_cell's_moment_μB": 3, "moment_on_the_guest_μB": 1.67, "highest_filled_orbital": {"eV": -0.3, "percent_on_the_guest": 1}, "lowest_empty_orbital": {"eV": 0.2, "percent_on_the_guest": 3}}, "0": {"nearest_atoms_Å": {"Se": [2.43, 2.45, 2.48, 2.56, 2.65, 2.99]}, "guest_off_its_site_Å": 0.32, "largest_move_of_a_host_atom_Å": 0.2, "the_cell's_moment_μB": 2, "moment_on_the_guest_μB": 1.65, "highest_filled_orbital": {"eV": -0.13, "percent_on_the_guest": 4}, "lowest_empty_orbital": {"eV": 0.69, "percent_on_the_guest": 3}}, "-1": {"nearest_atoms_Å": {"Se": [2.46, 2.47, 2.47, 2.61, 2.67, 2.73]}, "guest_off_its_site_Å": 0.2, "largest_move_of_a_host_atom_Å": 0.12, "the_cell's_moment_μB": 3, "moment_on_the_guest_μB": 1.7, "highest_filled_orbital": {"eV": 0.33, "percent_on_the_guest": 3}, "lowest_empty_orbital": {"eV": 1.1, "percent_on_the_guest": 3}}, "-2": {"nearest_atoms_Å": {"Se": [2.43, 2.43, 2.51, 2.54, 2.56], "W": [3.09]}, "guest_off_its_site_Å": 0.4, "largest_move_of_a_host_atom_Å": 0.2, "the_cell's_moment_μB": 4, "moment_on_the_guest_μB": 1.69, "highest_filled_orbital": {"eV": 0.75, "percent_on_the_guest": 3}, "lowest_empty_orbital": {"eV": 1.5, "percent_on_the_guest": 3}}, "-3": {"nearest_atoms_Å": {"Se": [2.43, 2.43, 2.52, 2.53, 2.54, 3.02]}, "guest_off_its_site_Å": 0.33, "largest_move_of_a_host_atom_Å": 0.16, "the_cell's_moment_μB": 3, "moment_on_the_guest_μB": 1.67, "highest_filled_orbital": {"eV": 1.06, "percent_on_the_guest": 4}, "lowest_empty_orbital": {"eV": 1.79, "percent_on_the_guest": 2}}}}}, "structure": {"host": {"relaxed_in": "r²SCAN+rVV10", "relaxed_by": "our DFT code", "cell": {"a": 3.3, "c": 13.151}, "sites": [["W", "2c", "1/3", "2/3", 0.25], ["Se", "4f", "1/3", "2/3", 0.6234]], "starting_structure": "a measured one from the Crystallography Open Database"}, "defect_in_r²SCAN+rVV10": {"supercell_vectors_Å": [[9.9, 0.0, 0.0], [4.95, 8.574, 0.0], [0.0, 0.0, 13.151]], "the_16_nearest_atoms_from_the_guest_by_charge_Å": {"+1": [["Se", -1.75, -0.46, -1.44], ["Se", 1.69, -0.55, -1.49], ["Se", -1.58, -0.31, 1.72], ["Se", 1.53, -0.42, 1.77], ["Se", -0.09, 2.23, -1.14], ["W", 1.64, -2.4, 0.2], ["W", -1.74, -2.36, 0.22], ["W", 3.28, 0.47, 0.23], ["Se", -0.1, 2.63, 2.1], ["W", -3.43, 0.54, 0.24], ["Se", -0.07, -3.33, -1.43], ["W", 1.53, 3.41, 0.37], ["Se", -0.07, -3.27, 1.88], ["W", -1.76, 3.42, 0.37], ["Se", 3.16, 2.41, -1.36], ["Se", -3.36, 2.44, -1.38]], "0, not settled": [["Se", -1.22, -1.32, 1.45], ["Se", -1.03, -1.25, -1.69], ["Se", 0.48, 1.75, 1.48], ["Se", 0.52, 1.54, -1.71], ["Se", 1.94, -1.16, 1.13], ["W", -1.16, 2.64, -0.18], ["W", -2.86, -0.34, -0.19], ["Se", 2.28, -1.4, -2.07], ["W", 2.18, 2.7, -0.2], ["W", -1.23, -3.31, -0.21], ["Se", -2.83, 1.62, 1.44], ["Se", -2.77, 1.59, -1.84], ["W", 3.82, -0.33, -0.31], ["W", 2.16, -3.24, -0.36], ["Se", 3.76, 1.55, 1.39], ["Se", 0.53, -4.1, 1.4]], "-1": [["Se", -1.75, -0.37, -1.45], ["Se", -1.58, -0.23, 1.69], ["Se", 1.76, -0.41, -1.47], ["Se", 1.58, -0.25, 1.7], ["Se", -0.01, 2.25, -1.1], ["W", 1.73, -2.27, 0.19], ["W", -1.73, -2.28, 0.19], ["Se", -0.03, 2.67, 2.07], ["W", 3.42, 0.61, 0.21], ["Se", 0.0, -3.2, -1.43], ["W", -3.44, 0.64, 0.22], ["Se", 0.0, -3.14, 1.85], ["W", 1.64, 3.51, 0.33], ["W", -1.7, 3.51, 0.35], ["Se", 3.25, 2.54, -1.39], ["Se", -3.28, 2.56, -1.4]], "-2, not settled": [["Se", -1.76, -0.31, 1.45], ["Se", -1.58, -0.16, -1.69], ["Se", 1.58, -0.19, -1.7], ["Se", 1.76, -0.35, 1.48], ["Se", -0.02, 2.27, 1.07], ["W", 1.74, -2.21, -0.19], ["W", -1.76, -2.22, -0.19], ["Se", -0.04, 2.69, -2.07], ["Se", 0.0, -3.13, 1.43], ["W", 3.4, 0.7, -0.21], ["W", -3.43, 0.74, -0.22], ["Se", 0.0, -3.07, -1.84], ["W", 1.65, 3.57, -0.33], ["W", -1.71, 3.54, -0.34], ["Se", 3.26, 2.61, 1.4], ["Se", -3.31, 2.64, 1.41]]}}}, "notes": {"on all the methods": ["Charges from +2 to −4 were calculated, in a supercell of 54 atoms whose images lie 9.9 Å apart. There, at one mean-value k-point, away from Γ, VASP relaxed 118 defect structures with PBEsol, and then, with r²SCAN+rVV10, the best at each charge that the defect held. A relaxation stops, often at its first step in the second functional, once it is predicted to gain under 4 meV more in the first or 8 meV in the second (16 after its first step), and that gain is counted. One that runs out of steps may have up to 50 meV left. The size correction (after Kumagai and Oba) uses a static permittivity of 6.4 to 14.6 by axis. That correction takes the crystal as uniform, and served for the search's comparisons of sites, structures and spins in PBEsol and r²SCAN+rVV10, and for relaxation energies. For the formation energies and levels it was then replaced, in each functional and supercell, by a like correction for a Gaussian charge in a stack of dielectric slabs, one for each layer, with 0.7 Å of vacuum between them and the same overall permittivities. That includes a dipole across the nearest gap between layers, whose size was matched to the far atoms' potentials. None of the tests against measurements used the slabs. Of the structures in PBEsol, 64 began from random distortions, at charges of +2, +1, 0, −1, −2 and −3. Where PBEsol left other forms near the best there, the lowest few were relaxed in r²SCAN+rVV10 too. Last, seven in PBEsol began from the best structure of a nearby charge. That stage found no clearly lower state that is counted. Since the first supercell's size can decide between close structures, six more of them, at charges of +1, 0, −1 and −2, were relaxed in r²SCAN+rVV10 in a larger one too. No clearly lower state came of that.", "At a charge of +2 the larger supercell changed the energy by far more than is usual, so the two cells may have relaxed to different structures, and the energies and levels there are less sure.", "Only the nearest neighbours are listed, so longer bonds may be left out.", "Every value leaves out spin–orbit coupling, which in r²SCAN+rVV10 narrows the host's gap by 0.08 eV (7%).", "The host was relaxed with its symmetry kept. On a coarser k-mesh that both codes took, VASP's gap with the supercell's PAW files differs from our DFT code's in HSE06 by +0.019 eV (+1.3%), and in DD-RSH-CAM by +0.040 eV (+2.7%).", "DD-RSH-CAM's share of exact exchange comes from the electronic permittivity in r²SCAN, and wasn't made self-consistent. Fitted to the screening in the random-phase approximation on r²SCAN's bands, its inverse range is 1.36 Å⁻¹.", "The search can still miss a lower structure. In 91 settled defects of a random sample, twelve further random starting structures at each charge that they held lowered the least energy at some Fermi level by over 0.1 eV in 11, in r²SCAN's first supercell. The median of those falls was 0.4 eV (17% of the gap), and the largest 1.9 eV. Counting unstable charges too, 27 of 424 states fell by over 0.1 eV. This record's values include no such further random structures.", "To scale any error here, 0.1 eV is 6.7% of this crystal's gap in HSE06. The tests and other runs of ours that the methods' notes cite mostly used earlier builds of the programs."], "on r²SCAN+rVV10": ["Aligned by the mean electrostatic potential, HSE06's valence-band top lies 0.20 eV below r²SCAN+rVV10's, and its conduction-band bottom 0.18 eV above r²SCAN+rVV10's, whose gap is 1.12 eV with the supercell's settings. Unless it is said below, a deep level stays put while those edges move, so its depth changes by that edge's shift.", "With r²SCAN+rVV10, VASP also relaxed the states that are stable or nearly so in a larger supercell, of 114 atoms whose images lie 14.4 Å apart, and corrected them likewise. That changed their energies by +0.63 eV at +2, +0.23 eV at +1, +0.22 eV at 0, +0.18 eV at −1, +0.17 eV at −2 and +0.04 eV at −3. In that cell they and the perfect crystal were last relaxed with four k-points in place of one, which by itself changed their energies by up to 0.05 eV. The results include those changes, while the structures and the relaxation that follows a capture are the first cell's. Any other charge takes the change of the nearest one that was repeated. Counting from the valence-band top, the first cell alone gave (+1/0) at 0.23 eV; (0/−1) at 0.72 eV; (−1/−2) at 1.17 eV. A still larger cell might move the formation energy by up to as much again, either way.", "At a charge of −2, it has 5 Se at 2.30 to 2.51 Å, where W had 6 Se at 2.53 Å (of which 1 Se is now 3.39 Å away), and lies 0.7 Å off the site. At a charge of −1, with one unpaired electron and 74% of the atoms' spin on four W, it has 5 Se at 2.30 to 2.51 Å, where W had 6 Se at 2.53 Å (of which 1 Se is now 3.38 Å away), and lies 0.7 Å off the site. At a charge of 0, it has 5 Se at 2.30 to 2.52 Å, where W had 6 Se at 2.53 Å (of which 1 Se is now 3.38 Å away), and lies 0.6 Å off the site. At a charge of +1, with one unpaired electron and 64% of the atoms' spin on two W, it has 5 Se at 2.32 to 2.51 Å, where W had 6 Se at 2.53 Å (of which 1 Se is now 3.37 Å away), and lies 0.6 Å off the site.", "At a charge of +2 it or the atoms near it can rearrange, but the best such structure that was found misses being stable by 0.66 eV where it comes nearest: it has 6 Se at 2.40 to 2.47 Å, where W had 6 Se at 2.53 Å.", "At a charge of 0 the defect can capture an electron from the conduction-band bottom, which frees 0.83 eV. The atoms then move, by 1.3 amu^½ Å in mass-weighted distance, and give 0.05 eV to phonons, so the emission peaks at 0.78 eV. They relax too little within the cell for the phonons' energy to be told from noise, but by a classical estimate the band is 0.12 eV wide at half its height at 300 K. As it came, that energy is 17 meV, for a Huang–Rhys factor of 2.8, which is only for information. The two states' parabolas cross 3.1 eV up, which is the classical barrier to capture without light. Any error in HSE06's gap passes into these energies. This isn't the light of a transition within Ni's own d or f shells, which wasn't calculated. With so little relaxation the barrier can't be told from noise either. In our tests of an earlier version of this method in GaN, emission peaks were 0.15 to 0.9 eV too low, or 4 to 26% of its gap.", "Each layer's mean position in its plane was held, since in a supercell one defect can make whole layers slide, as it couldn't in a large crystal. Where Ni has a partly filled d or f shell, its levels are less sure, since r²SCAN misplaces such a shell. The spin isn't settled, since in the first supercell, with two unpaired electrons the charge of 0 lies only about 0.03 eV higher than with none; and with two unpaired electrons the charge of −2 lies only about 0.07 eV higher than with none. At a charge of −4 a state with two unpaired electrons lay lowest in PBEsol, but had some of its charge in a band. So the one that was kept, with no unpaired electrons, may be an excited state, and that charge more stable than it seems.", "The size correction reaches 1.9 eV in the first supercell, so the energy at a charge of −4 is less sure.", "The chemical potentials rest on energies at 0 K in r²SCAN+rVV10, by our DFT code, of the elements, the host and any competing phases, each relaxed within its symmetry and searched for lower magnetic states in small cells. Those phases were picked from lists of known and predicted crystals by earlier calculations and learned potentials' estimates, so one may have been missed. Unmeasured cells that seem to be only the host with a little of the guest weren't counted.", "The formation energy depends only on the difference between the two chemical potentials, and other pairs may give the same."], "on HSE06": ["Our DFT code then relaxed the perfect cell and 21 of the defect's structures in HSE06, on the same lattice but without dispersion forces. The perfect cell's atoms moved by up to 0.01 Å, which gained 0.03 eV, and the defect's structures were given the same moves beforehand. The valence-band top and the gap of 1.51 eV are HSE06's by our DFT code for the crystal's own cell, whose atoms were relaxed likewise, but on a k-mesh and with its symmetry kept. That widened the gap by 0.01 eV.", "At each structure's end our DFT code searched for a lower electronic state, with the net spin free. The atoms were held in that search, so it can miss a state that is lower only once they have moved. At a charge of 0 the state that counts is that search's, with opposed moments and no net spin, and lies 0.05 eV below the state with no net spin from which the search began, which is part of its gain on relaxing.", "At a charge of +1 the defect was also relaxed from the structure and spin that it has in DD-RSH-CAM, which gave no clearly lower state that it holds tightly. At a charge of 0 the defect was also relaxed from the structure and spin that it has in DD-RSH-CAM, which gave no clearly lower state that it holds tightly. At a charge of −1 the defect was also relaxed from the structure and spin that it has in DD-RSH-CAM, which gave no clearly lower state that it holds tightly. At a charge of −2 the defect was also relaxed from the structure and spin that it has in DD-RSH-CAM, which gave no clearly lower state that it holds tightly. At a charge of −3 the defect was also relaxed from the structure and spin that it has in DD-RSH-CAM, which gave no clearly lower state that it holds tightly.", "With r²SCAN+rVV10, VASP also relaxed the states that are stable or nearly so in a larger supercell, of 114 atoms whose images lie 14.4 Å apart, and corrected them likewise. That changed their energies by +0.63 eV at +2, +0.23 eV at +1, +0.22 eV at 0, +0.18 eV at −1, +0.17 eV at −2 and +0.04 eV at −3. In that cell they and the perfect crystal were last relaxed with four k-points in place of one, which by itself changed their energies by up to 0.05 eV. HSE06 wasn't run in that cell, and its energies at those charges are given the same changes. Any other charge takes the change of the nearest one that was repeated.", "As the Fermi level rises through the gap, the defect's charge goes from +1 to 0, then −1, then −2. (+1/0) lies 0.15 eV above the valence-band top and 1.36 eV below the conduction-band bottom. (0/−1) lies 0.62 eV above the valence-band top and 0.89 eV below the conduction-band bottom. (−1/−2) lies 1.10 eV above the valence-band top and 0.42 eV below the conduction-band bottom.", "Counting from the valence-band top, the study from r²SCAN+rVV10's energies, in HSE06's gap of 1.50 eV on r²SCAN's structure, has (+1/0) at 0.23 eV; (0/−1) at 0.68 eV; (−1/−2) at 1.16 eV.", "At a charge of −2, it has 5 Se at 2.30 to 2.52 Å, where W had 6 Se at 2.52 Å (of which 1 Se is now 3.37 Å away), and lies 0.7 Å off the site. At a charge of −1, with one unpaired electron and 55% of the atoms' spin on two W, it has 5 Se at 2.30 to 2.55 Å, where W had 6 Se at 2.52 Å (of which 1 Se is now 3.35 Å away), and lies 0.6 Å off the site. At a charge of 0, it has 5 Se at 2.30 to 2.53 Å, where W had 6 Se at 2.52 Å (of which 1 Se is now 3.37 Å away), and lies 0.6 Å off the site. At a charge of +1, with one unpaired electron and 62% of the atoms' spin on two W, it has 5 Se at 2.31 to 2.52 Å, where W had 6 Se at 2.52 Å (of which 1 Se is now 3.37 Å away), and lies 0.6 Å off the site.", "The defect's own relaxation in HSE06 gained 0.01 eV at +2, 0.01 eV at +1, 0.05 eV at 0, 0.03 eV at −1, 0.02 eV at −2, 0.02 eV at −3 and 0.13 eV at −4.", "At a charge of 0 the defect can capture an electron from the conduction-band bottom, which frees 0.89 eV. The atoms then move, by 1.3 amu^½ Å in mass-weighted distance, and give 0.06 eV to phonons, so the emission peaks at 0.83 eV. They relax too little within the cell for the phonons' energy to be told from noise, but by a classical estimate the band is 0.13 eV wide at half its height at 300 K. As it came, that energy is 13 meV, for a Huang–Rhys factor of 4.9, which is only for information. The two states' parabolas cross 2.8 eV up, which is the classical barrier to capture without light. Any error in HSE06's gap passes into these energies. This isn't the light of a transition within Ni's own d or f shells, which wasn't calculated. With so little relaxation the barrier can't be told from noise either. This hybrid's light, as it's calculated here, wasn't checked against measurement.", "Each layer's mean position in its plane was held, since in a supercell one defect can make whole layers slide, as it couldn't in a large crystal. Where Ni has a partly filled d or f shell, its levels are less sure, since its starting structures and spins come from semilocal functionals, and a hybrid too can misplace such a shell."], "on DD-RSH-CAM": ["Our DFT code then relaxed the perfect cell and 21 of the defect's structures in DD-RSH-CAM, on the same lattice but without dispersion forces. The perfect cell's atoms moved by up to 0.01 Å, which gained 0.02 eV, and the defect's structures were given the same moves beforehand. The valence-band top and the gap of 1.51 eV are DD-RSH-CAM's by our DFT code for the crystal's own cell, whose atoms were relaxed likewise, but on a k-mesh and with its symmetry kept. That widened the gap by 0.01 eV. DD-RSH-CAM's share of exact exchange falls from 100% at short range to 8% at long range, which is the inverse of the crystal's electronic permittivity, and is half way between at 0.4 Å. Where a band edge is made of d levels whose shell isn't full, DD-RSH-CAM's gap can be far too wide: by 1 to 3 eV in the monoxides from MnO to NiO (Liu et al., 2020, J. Phys.: Condens. Matter 32, 015502). In our tests it is 0.7 eV too wide in TiO₂, whose shell is empty, and in LiCoO₂, whose cobalt has no moment, it is 6.5 eV where HSE06 gives 4.2.", "At each structure's end our DFT code searched for a lower electronic state, with the net spin free. The atoms were held in that search, so it can miss a state that is lower only once they have moved. At a charge of +2 it found a state 0.82 eV lower, with a net moment of 0.0 μB, which isn't counted, since a carrier is in a band or a wide orbital there, which gains too much by exchange with itself in so small a cell. At a charge of −3 the state that counts is that search's, with three unpaired electrons, and lies 0.04 eV below the state with one unpaired electron from which the search began, which is part of its gain on relaxing. At a charge of −4 the state that counts is that search's, with two unpaired electrons, and lies 1.31 eV below the state with no net spin from which the search began, which is part of its gain on relaxing.", "At a charge of +1 the defect was also relaxed from the structure and spin that it has in HSE06, which gave no clearly lower state that it holds tightly. At a charge of 0 the defect was also relaxed from the structure and spin that it has in HSE06, which gave no clearly lower state that it holds tightly. At a charge of −1 the defect was also relaxed from the structure and spin that it has in HSE06, which gave no clearly lower state that it holds tightly. At a charge of −2 the defect was also relaxed from the structure and spin that it has in HSE06, which gave no clearly lower state that it holds tightly. At a charge of −3 the defect was also relaxed from the structure and spin that it has in HSE06, which gave no clearly lower state that it holds tightly.", "With r²SCAN+rVV10, VASP also relaxed the states that are stable or nearly so in a larger supercell, of 114 atoms whose images lie 14.4 Å apart, and corrected them likewise. That changed their energies by +0.63 eV at +2, +0.23 eV at +1, +0.22 eV at 0, +0.18 eV at −1, +0.17 eV at −2 and +0.04 eV at −3. In that cell they and the perfect crystal were last relaxed with four k-points in place of one, which by itself changed their energies by up to 0.05 eV. DD-RSH-CAM wasn't run in that cell, and its energies at those charges are given the same changes. Any other charge takes the change of the nearest one that was repeated.", "Counting from the valence-band top, the study from r²SCAN+rVV10's energies, in HSE06's gap of 1.5 eV, has (+1/0) at 0.23 eV; (0/−1) at 0.68 eV; (−1/−2) at 1.16 eV. That puts (+1/0) 1.27 eV, (0/−1) 0.83 eV and (−1/−2) 0.35 eV below HSE06's conduction-band bottom.", "At a charge of −2, with four unpaired electrons and 42% of the atoms' spin on one Ni, it has 5 Se at 2.43 to 2.56 Å, where W had 6 Se at 2.52 Å (of which 1 Se is now 3.12 Å away), and lies 0.4 Å off the site. At a charge of −1, with three unpaired electrons and 44% of the atoms' spin on one Ni, it has 6 Se at 2.46 to 2.73 Å, where W had 6 Se at 2.52 Å. At a charge of −3, with three unpaired electrons and 51% of the atoms' spin on one Ni, it has 5 Se at 2.43 to 2.54 Å, where W had 6 Se at 2.52 Å (of which 1 Se is now 3.02 Å away), and lies 0.3 Å off the site. At a charge of 0, with two unpaired electrons and 55% of the atoms' spin on one Ni, it has 5 Se at 2.43 to 2.65 Å, where W had 6 Se at 2.52 Å (of which 1 Se is now 2.99 Å away), and lies 0.3 Å off the site. At a charge of +1, with three unpaired electrons and 52% of the atoms' spin on one Ni, it has 6 Se at 2.45 to 2.79 Å, where W had 6 Se at 2.52 Å.", "The defect's own relaxation in DD-RSH-CAM gained 0.02 eV at +2, 0.63 eV at +1, 0.55 eV at 0, 0.60 eV at −1, 0.20 eV at −2, 0.63 eV at −3 and 1.39 eV at −4.", "The atoms then move, by 3.1 amu^½ Å in mass-weighted distance, and give 0.10 eV to phonons, so the emission peaks at 0.91 eV. By the forces that set off that motion, the phonons' mean energy is 16 meV, and so the Huang–Rhys factor is 6.2. That makes the band 0.10 eV wide at half its height in the cold, and 0.17 eV at 300 K. The two states' parabolas cross 2.0 eV up, which is the classical barrier to capture without light. Any error in DD-RSH-CAM's gap passes into these energies. Stiff modes rule the phonons' mean energy, so the Huang–Rhys factor is a lower bound. This isn't the light of a transition within Ni's own d or f shells, which wasn't calculated. This hybrid's light, as it's calculated here, wasn't checked against measurement. This capture's relaxation rests on one k-point in the first supercell, and has no usable check on more. ", "Each layer's mean position in its plane was held, since in a supercell one defect can make whole layers slide, as it couldn't in a large crystal. Where Ni has a partly filled d or f shell, its levels are less sure, since its starting structures and spins come from semilocal functionals, and a hybrid too can misplace such a shell. That near the conduction-band bottom, and at so high a charge, (−2/−3) may not lie in the gap at all, given the error of the correction for the cell's size.", "The level (+1/0) lies so near the valence-band top that the charge +1 may not be stable."]}, "run_times": ["HSE06 single point, with a search for lower states, in our DFT code, 2 runs (54 atoms): 353 to 709 s each on 8 vCPUs (AMD EPYC).", "HSE06 relaxation, with a search for lower states, in our DFT code, 23 runs (54 atoms): 285 to 8,199 s each on 8 vCPUs (AMD EPYC, Intel Xeon).", "HSE06 band edges of the host in our DFT code, 2 runs (6 atoms): 7 to 9 s each on 16 vCPUs (AMD EPYC).", "HSE06 relaxation of the host's own cell in our DFT code (6 atoms): 26 s on 8 vCPUs (Intel Xeon).", "DD-RSH-CAM single point, with a search for lower states, in our DFT code, 2 runs (54 atoms): 867 to 1,777 s each on 8 vCPUs (Intel Xeon).", "DD-RSH-CAM relaxation, with a search for lower states, in our DFT code, 22 runs (54 atoms): 228 to 10,438 s each on 8 vCPUs (AMD EPYC, Intel Xeon).", "DD-RSH-CAM band edges of the host in our DFT code, 2 runs (6 atoms): 6 to 12 s each on 16 vCPUs (AMD EPYC).", "DD-RSH-CAM relaxation of the host's own cell in our DFT code (6 atoms): 17 s on 8 vCPUs (Intel Xeon).", "DD-RSH-CAM relaxation, with a search for lower states, in our DFT code (54 atoms): 78 s on one H100.", "HSE06 single point of a reference in our DFT code, 2 runs (1 atoms): 29 to 94 s each on 8 vCPUs (AMD EPYC, Intel Xeon).", "r²SCAN+rVV10 single point, with a search for lower states, in our DFT code, 5 runs (54 atoms): 213 to 682 s each on 8 vCPUs (Intel Xeon).", "r²SCAN+rVV10 single point of a reference in our DFT code, 2 runs (1 atoms): 5 to 9 s each on 8 vCPUs (AMD EPYC, Intel Xeon).", "G₀W₀ of the host in our DFT code (6 atoms): 10 s on 16 vCPUs (AMD EPYC).", "G₀W₀ of a doped supercell in our DFT code, 2 runs (54 atoms): 123 to 124 s each on 16 vCPUs (Intel Xeon)."]}